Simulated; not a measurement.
{"formula": "Ni2TiSn", "space_group": "Fm-3m", "property": "relaxed structure and ground state", "method": {"name": "MS2", "program": "VASP 6.6.1", "in_general": "The crystal is relaxed with density functional theory in VASP, a plane-wave PAW code, using MS2, a meta-GGA functional, with spin. DFT starts from a learned potential's guess (PET-MAD or PET-OMat) where that lies near the starting structure, and from the starting structure too where the guess goes far. A few collinear magnetic orders are tried wherever a moment survives, and the relaxation keeps the starting symmetry unless such an order lowers it. All this is at 0 K, for perfectly ordered crystals, without zero-point energy, spin–orbit coupling, a Hubbard U or long-range dispersion forces. VASP gives the energies, forces and stresses, and our own optimiser moves the atoms and the cell, with the stress corrected for the finite cutoff. In our tests, runs on one structure settled in states up to 0.17 eV per atom apart, and volumes were up to 8% too small."}, "structure": {"cell": {"a": 6.047}, "sites": [["Ni", "8c", 0.25, 0.25, 0.25], ["Ti", "4a", 0, 0, 0], ["Sn", "4b", 0.5, 0.5, 0.5]], "relaxed_in": "MS2", "starting_structure": "a measured one from the Crystallography Open Database", "before_relaxation": {"space_group": "Fm-3m", "cell": {"a": 6.089}, "sites": [["Ni", "8c", 0.25, 0.25, 0.25], ["Ti", "4a", 0, 0, 0], ["Sn", "4b", 0.5, 0.5, 0.5]]}}, "values": {"volume_Å3_per_atom": 13.82, "density_g_per_cm3": 8.53, "formation_energy_eV_per_atom": -0.468, "band_gap_eV": 0.0, "magnetic_order": "none"}, "measured": ["Measured at an unlisted temperature: a = 6.089 Å (Jeitschko, Metallurgical Transactions 1, 3159, 1970; COD 1538588). The relaxed volume is 2.1% smaller."], "notes_on_the_results": {"notes": ["Relaxed Ni₂TiSn: space group Fm-3m, 4 atoms in the primitive cell, 13.82 Å³ per atom, 8.53 g/cm³", "Neighbours: Ni has 4 Sn at 2.62 Å, 4 Ti at 2.62 Å and 6 Ni at 3.02 Å. Ti has 8 Ni at 2.62 Å and 6 Sn at 3.02 Å. Sn has 8 Ni at 2.62 Å and 6 Ti at 3.02 Å.", "Formation energy: −0.468 eV per atom, from ferromagnetic fcc Ni (space group Fm-3m), hcp Ti (space group P6_3/mmc) and white Sn (space group I4_1/amd; MS2 puts this form 43 meV per atom lower than grey Sn).", "Magnetism: no moments. No lower state came from starting with parallel or opposed spins.", "Band gap (MS2): none, so it is a metal. The density of states at the Fermi level, averaged over about 0.1 eV, is 0.57 per eV per atom."]}, "run_times": {"this_calculation": ["VASP, MS2 single point, 8 runs (light settings): from 70 s (4 atoms, 8×8×8 k-mesh) to 13 min (8 atoms, 256 k-points, spin-polarised) on 4 vCPUs, summing to 37 min.", "The learned potential PET-OMat, finite-difference Hessian to precondition DFT's relaxation, 2 runs (4 atoms): 7 to 12 s each on 4 vCPUs (Intel Xeon).", "VASP, MS2 relaxation (4 atoms, 7×7×7 k-mesh, 3 steps): 4.3 min on 4 vCPUs (Intel Xeon).", "VASP, MS2 relaxation (4 atoms, 2,000 k-points, 3 steps): 5.8 min on 16 vCPUs (AMD EPYC).", "VASP, MS2 single point with band energies (4 atoms, 9×9×9 k-mesh, bands at 72 k-points): 8.3 min on 4 vCPUs (AMD EPYC).", "Together these used 4.9 vCPU-hours."]}}